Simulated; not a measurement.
{"formula": "ZrB2", "space_group": "P6/mmm", "property": "relaxed structure and ground state", "method": {"name": "PBE", "program": "dft", "in_general": "The crystal is relaxed with density functional theory in a plane-wave PAW code, using PBE, a GGA functional, with spin. DFT starts from a learned potential's guess (PET-MAD or PET-OMat) where that lies near the starting structure, and from the starting structure too where the guess goes far. A few collinear magnetic orders are tried wherever a moment survives, and the relaxation keeps the starting symmetry unless such an order lowers it. All this is at 0 K, for perfectly ordered crystals, without zero-point energy, spin–orbit coupling, a Hubbard U or long-range dispersion forces."}, "values": {"volume_Å3_per_atom": 10.28, "density_g_per_cm3": 6.07, "formation_energy_eV_per_atom": -1.019, "band_gap_eV": 0.0, "magnetic_order": "none"}, "structure": {"cell": {"a": 3.171, "c": 3.542}, "sites": [["Zr", "1a", 0, 0, 0], ["B", "2d", "1/3", "2/3", 0.5]], "relaxed_in": "PBE", "starting_structure": "a measured one from the Crystallography Open Database", "before_relaxation": {"space_group": "P6/mmm", "cell": {"a": 3.165, "c": 3.52}, "sites": [["Zr", "1a", 0, 0, 0], ["B", "2d", "1/3", "2/3", 0.5]]}}, "measured": ["Measured at an unlisted temperature: a = 3.165 Å and c = 3.520 Å (Inorganic Materials (USSR) 8, 669, 1972; COD 1510856). The relaxed volume is 1.0% larger."], "notes_on_the_results": {"notes": ["Relaxed ZrB₂: space group P6/mmm, 3 atoms in the primitive cell, 10.28 Å³ per atom, 6.07 g/cm³", "Neighbours: Zr has 12 B at 2.55 Å and 8 Zr (6 at 3.17 and 2 at 3.54 Å). B has 3 B at 1.83 Å and 6 Zr at 2.55 Å.", "Formation energy: −1.019 eV per atom, from hcp Zr (space group P6_3/mmc) and α-rhombohedral B (space group R-3m).", "Magnetism: no moments. No lower state came from starting with parallel spins.", "Band gap (PBE): none, so it is a metal. Its electrons could fill whole bands, but these overlap the next by at least 1.07 eV. The density of states at the Fermi level, averaged over about 0.1 eV, is 0.10 per eV per atom."]}, "run_times": {"this_calculation": ["PBE single point, 4 runs (3 atoms): from 1 s (7×7×7 k-mesh, spin-polarised) to 3 s (1,210 k-points, spin-polarised, light settings) on 4 vCPUs (AMD EPYC), summing to 6 s.", "PBE relaxation, 2 runs (3 atoms): 3 s (1,584 k-points, 6 steps) and 18 s (8,379 k-points, 5 steps) on 4 vCPUs (AMD EPYC).", "PBE single point with band energies (3 atoms, 1,584 k-points, bands at 500 k-points): 3 s on 4 vCPUs (AMD EPYC).", "Together these used 2.0 vCPU-minutes."]}}